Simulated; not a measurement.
{"formula": "C16H12K2O6", "space_group": "P2_1/c", "property": "point defect", "of": {"defect": "O vacancy", "site": ["O", "4e", 0.4186, 0.2395, 0.4211]}, "method": {"name": "r²SCAN+rVV10 supercell at one k-point, searched from several starting structures in PBEsol, corrected for its size, and set against HSE06's band edges", "program": "VASP 6.6.1, with our DFT code for the band edges and the permittivity, and pydefect 0.10.1 for the correction", "known_error": "Seven anion vacancies' levels were 0.6 eV from measured ones on average; formation energies were 0.5 eV off for Schottky and Frenkel pairs, nearly all in halides, and a like calculation of neutral oxygen vacancies was 0.8 eV off."}, "notes": ["Charges from +2 to −2 were calculated, in a supercell of 216 atoms whose images lie 11.2 Å apart. There, at one mean-value k-point, away from Γ, VASP relaxed 15 defect structures with PBEsol, and then, with r²SCAN+rVV10, the best at each charge that the defect held. A relaxation stops, often at its first step in the second functional, once it is predicted to gain under 4 meV more in the first or 8 meV in the second, and that gain is counted. One that runs out of steps may have up to 50 meV left. The size correction (after Kumagai and Oba) uses a static permittivity of 3.1 to 4.4 by axis. Of three sites it is on the one that is lowest at a charge of 0, by 3.01 and 3.09 eV in PBEsol. Its other charges were started only there, and on another site its levels may differ.", "The remaining notes are on the crystal's structure and ground state.", "The gap in r²SCAN+rVV10 is typically 20 to 30% too narrow, by our tests."], "caution": "Some of these results are doubtful; see the notes after them.", "values": {"host_band_gap_eV": 4.7, "stable_charges": [0], "transition_levels": [], "formation_energy_with_fermi_level_at_valence_band_top_eV": {"0": -0.52, "-1": 4.4}, "formation_energy_with_fermi_level_in_mid_gap_eV": -0.52, "growth_for_these_energies": {"chemical_potentials_from_elements_at_0_K_eV": {"O": -2.56}, "in_equilibrium_with": ["the phases into which the crystal would decompose, in its place", "elemental C", "solid CH₄ from the Materials Project", "solid H₂O from the Materials Project"]}}, "structure": {"cell": {"a": 18.119, "b": 3.916, "c": 11.206, "beta": 108.36}, "sites": [["K", "4e", 0.0613, 0.1816, 0.1496], ["H", "4e", 0.1917, 0.7118, 0.2439], ["H", "4e", 0.2321, 0.1177, 0.6132], ["H", "4e", 0.3221, 0.5962, 0.7471], ["H", "4e", 0.362, 0.1891, 0.1178], ["H", "4e", 0.4356, 0.6427, 0.5472], ["H", "4e", 0.492, 0.2308, 0.1055], ["C", "4e", 0.1225, 0.7137, 0.9236], ["C", "4e", 0.2022, 0.5956, 0.9281], ["C", "4e", 0.2288, 0.6548, 0.8255], ["C", "4e", 0.2515, 0.0712, 0.5326], ["C", "4e", 0.3015, 0.5457, 0.8263], ["C", "4e", 0.3249, 0.1822, 0.5353], ["C", "4e", 0.3492, 0.1301, 0.4304], ["C", "4e", 0.4678, 0.068, 0.0228], ["O", "4e", 0.0805, 0.6559, 0.3218], ["O", "4e", 0.1012, 0.674, 0.0197], ["O", "4e", 0.4186, 0.2395, 0.4211]], "relaxed_in": "r²SCAN+rVV10", "starting_structure": "a measured one from the Crystallography Open Database"}, "ground_state": {"method": "r²SCAN+rVV10", "program": "our DFT code", "energy_above_hull_meV_per_atom": 178, "magnetic_order": "none"}, "notes_on_the_results": {"notes": ["Its formation energy is below zero at every Fermi level, so either the crystal takes up this defect in bulk, or a competing phase that would limit it isn't listed.", "Aligned by the mean electrostatic potential, HSE06's valence-band top lies 0.40 eV below r²SCAN+rVV10's, and its conduction-band bottom 0.39 eV above r²SCAN+rVV10's, whose gap is 3.91 eV with the supercell's settings. Unless it is said below, a deep level stays put while those edges move, so its depth changes by that edge's shift.", "The defect is neutral at every Fermi level, with no level in the gap. No negative state was found to be stable in the gap (though the crossing (0/−1) lies only 0.21 eV inside the conduction band).", "At a charge of 0, one H atom nearby moves 1.3 Å towards the site, and then has 1 C at 1.09 Å, while 4 other H atoms move 0.7 to 1.0 Å, and two C have formed a bond of 1.52 Å.", "By these energies the crystal can't form from H₂ and O₂ at 1000 K and 1 bar (−0.71 eV for H and −1.10 eV for O), so, of the growths that its competing phases allow, the one that needs the least of those gases is taken, whether or not it is the best. These energies put the crystal 178 meV per atom above its competing phases of other formulas, so it is taken as level with them, which narrows the chemical potentials' range or fixes them.", "No growth is in equilibrium with so unstable a crystal. Its own atoms' chemical potentials are on average 0.18 eV higher than those that are used, and one element's may be many times that, which would shift the formation energies, but not the levels.", "At a charge of −1, where it isn't stable, the last carriers may be the band's own, which only so small a cell holds near the defect. Only the nearest neighbours are listed, so longer bonds may be left out. HSE06 often makes so wide a gap too narrow, by a few tenths of an eV or, in the widest, by over 2 eV, so levels may lie further from one edge or both than is given, and one just inside the true gap may be missed. The edges' error also passes into the formation energies of charged states, and of those with a shallow or localised carrier."]}, "run_times": {"this_property": ["Our DFT code, r²SCAN single point, 2 runs (72 atoms): 9 s (18 k-points) and 20 s (60 k-points) on 16 vCPUs (AMD EPYC).", "Our DFT code, r²SCAN single point with band energies, 3 runs (72 atoms): from 15 s (18 k-points, bands at 11 k-points) to 22 s (18 k-points, bands at 37 k-points) on 16 vCPUs (AMD EPYC), summing to 52 s.", "Our DFT code, HSE06 single point with band energies (72 atoms, 10 k-points, bands at 1 k-point): 3.0 min on 32 vCPUs (AMD EPYC).", "Our DFT code, r²SCAN DFPT Γ-point phonons, permittivity and Born charges with their ground state (72 atoms, 18 k-points, further k-points of its own for the field's response): 4.6 min on 16 vCPUs (AMD EPYC).", "pydefect, finite-size charge corrections, 11 runs: 3 to 5 s each on 4 vCPUs (AMD EPYC), summing to 44 s.", "Its runs, timed or not, include those on the perfect crystal, and any on an element, but not those behind its hull of competing phases."]}}